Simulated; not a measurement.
{"material": "amorphous Ba₀.₆Si₀.₄O₁.₄ on 4H-SiC", "family": "amorphous insulators on GaN and silicon carbide", "design": {"channel": "4H-SiC", "host": "Ba", "guest": "Si", "share": 0.4, "nitrogen": 0}, "what": "one periodic stack of amorphous Ba₀.₆Si₀.₄O₁.₄ and 4H-SiC(0001), with two interfaces", "formula": "Ba24C120H24O68Si136", "method": "Quenched from the melt with the learned potential PET-MAD, and partly relaxed in r²SCAN with the channel's inner planes held. The barriers use this stack's line-up, HSE06 edges for the channel, and dielectric-dependent PBE0 edges for the vibrating glass. The channel is two mirrored halves, whose backs are capped with hydrogen and face each other across a gap.", "check_against_measurements": {"summary": "Barriers for holes were compared with 18 photoemission values from three groups, mostly of simple oxides on GaN. A change of insulator within one group's values was 0.63 eV off, against 1.03 eV for predicting no change, but among the metal oxides alone it was hardly better than predicting no change. Barriers for electrons failed the same check (1.6 eV off, no better than no change), and oxynitrides, the interface's own dipole and the other properties are unchecked.", "properties": {"barrier for holes": {"bar": "missed, with an error in a change of 0.63 eV, where 0.5 was allowed and predicting no change gives 1.03", "least_change_taken_as_resolved": "0.65 eV"}}, "failed": {"barrier for electrons": "an error in a change of 1.63 eV, against a bar of 0.50 and 1.60 for predicting no change"}}, "known_limit": "Against 12 measured cases on GaN and SiC, ten of this method's conduction edges were within about 0.8 eV, as often high as low. MgO's was about 3 eV too low, and that of an oxide of Al and Ti 1.5 eV too high. So a change in the barrier for electrons between insulators was no better than predicting none.", "caveats": ["By our own rule, a cell is partly crystallised if its cations' strongest Bragg peak is over half a perfect crystal's. Glassy ones have 0.15 to 0.4 of it, and some lie between.", "The hybrid's gaps of these glasses can miss those of real films by about 2 eV either way. Silica's is 9.9 eV against a measured 8.9 (Afanas'ev and Stesmans, 2000), and MgO's barriers on GaN are 2.3 eV for holes and 0.1 for electrons, against a measured 1.2 and 2.8 (Supardan and colleagues, 2019)."], "quench_ps": 13.8, "partly_crystallised": false, "strongest_bragg_peak_of_the_cations": 0.198, "barriers_ev": {"electrons": 0.498, "holes": 2.641}, "r2scan_gap_at_one_k_point_ev": 1.732, "largest_force_left_ev_angstrom": 0.177, "structure_from_learned_potential": {"lattice_angstrom": [[9.228, 5.328, 0.0], [-9.228, 5.328, 0.0], [0.0, 0.0, 49.886]], "sites_fractional": [["Si", 0.0017, 0.5014, 0.5408], ["Si", 0.1632, 0.8359, 0.5517], ["Si", 0.9957, 0.0043, 0.552], ["Si", 0.1703, 0.3408, 0.55], ["Si", 0.3402, 0.6671, 0.55], ["Si", 0.3352, 0.1697, 0.5487], ["Si", 0.5029, 0.4935, 0.5501], ["Si", 0.6662, 0.8333, 0.5497], ["Si", 0.5029, 0.0005, 0.5507], ["Si", 0.6585, 0.3247, 0.5483], ["Si", 0.8326, 0.6712, 0.552], ["Si", 0.8353, 0.1795, 0.5491], ["C", 0.1704, 0.6694, 0.5378], ["C", 0.333, 0.9998, 0.5378], ["C", 0.1658, 0.1705, 0.5381], ["C", 0.3378, 0.5009, 0.5373], ["C", 0.4991, 0.8329, 0.5369], ["C", 0.5003, 0.3325, 0.535], ["C", 0.6659, 0.6646, 0.5373], ["C", 0.8321, 0.006, 0.5376], ["C", 0.6655, 0.166, 0.5357], ["C", 0.8317, 0.4989, 0.538], ["C", 0.9981, 0.8366, 0.538], ["C", 0.0059, 0.3369, 0.5352], ["Si", 0.1687, 0.6685, 0.4986], ["Si", 0.3331, 0.0001, 0.4997], ["Si", 0.1662, 0.167, 0.4996], ["Si", 0.335, 0.5002, 0.4992], ["Si", 0.5, 0.8332, 0.4992], ["Si", 0.4997, 0.333, 0.4982], ["Si", 0.6666, 0.6665, 0.4995], ["Si", 0.8328, 0.0006, 0.4996], ["Si", 0.6654, 0.1654, 0.4986], ["Si", 0.8319, 0.5, 0.4986], ["Si", 0.9994, 0.8349, 0.5], ["Si", 0.0012, 0.3326, 0.4976], ["C", 0.1667, 0.5, 0.4864], ["C", 0.3333, 0.8333, 0.4864], ["C", 0.1667, 1.0, 0.4864], ["C", 0.3333, 0.3333, 0.4864], ["C", 0.5, 0.6667, 0.4864], ["C", 0.5, 0.1667, 0.4864], ["C", 0.6667, 0.5, 0.4864], ["C", 0.8333, 0.8333, 0.4864], ["C", 0.6667, 1.0, 0.4864], ["C", 0.8333, 0.3333, 0.4864], ["C", 0.0, 0.6667, 0.4864], ["C", 0.0, 0.1667, 0.4864], ["Si", 0.1667, 0.5, 0.4484], ["Si", 0.3333, 0.8333, 0.4484], ["Si", 0.1667, 1.0, 0.4484], ["Si", 0.3333, 0.3333, 0.4484], ["Si", 0.5, 0.6667, 0.4484], ["Si", 0.5, 0.1667, 0.4484], ["Si", 0.6667, 0.5, 0.4484], ["Si", 0.8333, 0.8333, 0.4484], ["Si", 0.6667, 1.0, 0.4484], ["Si", 0.8333, 0.3333, 0.4484], ["Si", 0.0, 0.6667, 0.4484], ["Si", 0.0, 0.1667, 0.4484], ["C", 0.1667, 0.6667, 0.4358], ["C", 0.3333, 0.0, 0.4358], ["C", 0.1667, 0.1667, 0.4358], ["C", 0.3333, 0.5, 0.4358], ["C", 0.5, 0.8333, 0.4358], ["C", 0.5, 0.3333, 0.4358], ["C", 0.6667, 0.6667, 0.4358], ["C", 0.8333, 0.0, 0.4358], ["C", 0.6667, 0.1667, 0.4358], ["C", 0.8333, 0.5, 0.4358], ["C", 0.0, 0.8333, 0.4358], ["C", 0.0, 0.3333, 0.4358], ["Si", 0.1667, 0.6667, 0.3979], ["Si", 0.3333, 0.0, 0.3979], ["Si", 0.1667, 0.1667, 0.3979], ["Si", 0.3333, 0.5, 0.3979], ["Si", 0.5, 0.8333, 0.3979], ["Si", 0.5, 0.3333, 0.3979], ["Si", 0.6667, 0.6667, 0.3979], ["Si", 0.8333, 0.0, 0.3979], ["Si", 0.6667, 0.1667, 0.3979], ["Si", 0.8333, 0.5, 0.3979], ["Si", 0.0, 0.8333, 0.3979], ["Si", 0.0, 0.3333, 0.3979], ["C", 1.0, 0.5, 0.3854], ["C", 0.1667, 0.8333, 0.3854], ["C", 0.0, 0.0, 0.3854], ["C", 0.1667, 0.3333, 0.3854], ["C", 0.3333, 0.6667, 0.3854], ["C", 0.3333, 0.1667, 0.3854], ["C", 0.5, 0.5, 0.3854], ["C", 0.6667, 0.8333, 0.3854], ["C", 0.5, 1.0, 0.3854], ["C", 0.6667, 0.3333, 0.3854], ["C", 0.8333, 0.6667, 0.3854], ["C", 0.8333, 0.1667, 0.3854], ["Si", 1.0, 0.5, 0.3474], ["Si", 0.1667, 0.8333, 0.3474], ["Si", 0.0, 0.0, 0.3474], ["Si", 0.1667, 0.3333, 0.3474], ["Si", 0.3333, 0.6667, 0.3474], ["Si", 0.3333, 0.1667, 0.3474], ["Si", 0.5, 0.5, 0.3474], ["Si", 0.6667, 0.8333, 0.3474], ["Si", 0.5, 1.0, 0.3474], ["Si", 0.6667, 0.3333, 0.3474], ["Si", 0.8333, 0.6667, 0.3474], ["Si", 0.8333, 0.1667, 0.3474], ["C", 0.1667, 0.6667, 0.3348], ["C", 0.3333, 0.0, 0.3348], ["C", 0.1667, 0.1667, 0.3348], ["C", 0.3333, 0.5, 0.3348], ["C", 0.5, 0.8333, 0.3348], ["C", 0.5, 0.3333, 0.3348], ["C", 0.6667, 0.6667, 0.3348], ["C", 0.8333, 0.0, 0.3348], ["C", 0.6667, 0.1667, 0.3348], ["C", 0.8333, 0.5, 0.3348], ["C", 0.0, 0.8333, 0.3348], ["C", 0.0, 0.3333, 0.3348], ["H", 0.1667, 0.6667, 0.3134], ["H", 0.3333, 0.0, 0.3134], ["H", 0.1667, 0.1667, 0.3134], ["H", 0.3333, 0.5, 0.3134], ["H", 0.5, 0.8333, 0.3134], ["H", 0.5, 0.3333, 0.3134], ["H", 0.6667, 0.6667, 0.3134], ["H", 0.8333, 0.0, 0.3134], ["H", 0.6667, 0.1667, 0.3134], ["H", 0.8333, 0.5, 0.3134], ["H", 0.0, 0.8333, 0.3134], ["H", 0.0, 0.3333, 0.3134], ["Si", 0.9993, 0.5045, 0.0001], ["Si", 0.1642, 0.8335, 0.9993], ["Si", 0.0069, 0.0092, 0.9999], ["Si", 0.1674, 0.334, 1.0], ["Si", 0.3363, 0.6716, 0.9991], ["Si", 0.331, 0.1696, 0.999], ["Si", 0.5001, 0.5054, 0.9997], ["Si", 0.6696, 0.8387, 0.9983], ["Si", 0.5059, 0.0073, 0.9996], ["Si", 0.668, 0.336, 0.0009], ["Si", 0.8342, 0.6709, 0.0015], ["Si", 0.8335, 0.17, 0.0008], ["C", 0.1679, 0.6692, 0.0122], ["C", 0.3335, 0.0019, 0.0107], ["C", 0.1702, 0.1721, 0.0138], ["C", 0.3327, 0.5033, 0.0121], ["C", 0.5017, 0.8379, 0.0118], ["C", 0.4997, 0.3361, 0.0116], ["C", 0.667, 0.6701, 0.0124], ["C", 0.8367, 0.0046, 0.0122], ["C", 0.6685, 0.1704, 0.0141], ["C", 0.8338, 0.5031, 0.0133], ["C", 0.0019, 0.8386, 0.0128], ["C", 0.0018, 0.338, 0.0118], ["Si", 0.1671, 0.6672, 0.0503], ["Si", 0.3331, 0.0001, 0.0497], ["Si", 0.1674, 0.1676, 0.0508], ["Si", 0.3332, 0.5006, 0.0502], ["Si", 0.5004, 0.8342, 0.0499], ["Si", 0.4996, 0.3337, 0.0501], ["Si", 0.6666, 0.6674, 0.0503], ["Si", 0.8337, 0.0005, 0.0501], ["Si", 0.6668, 0.1668, 0.051], ["Si", 0.8334, 0.5003, 0.0508], ["Si", 0.0005, 0.8346, 0.0505], ["Si", 0.0004, 0.3342, 0.0503], ["C", 0.1667, 0.5, 0.063], ["C", 0.3333, 0.8333, 0.063], ["C", 0.1667, 1.0, 0.063], ["C", 0.3333, 0.3333, 0.063], ["C", 0.5, 0.6667, 0.063], ["C", 0.5, 0.1667, 0.063], ["C", 0.6667, 0.5, 0.063], ["C", 0.8333, 0.8333, 0.063], ["C", 0.6667, 1.0, 0.063], ["C", 0.8333, 0.3333, 0.063], ["C", 0.0, 0.6667, 0.063], ["C", 0.0, 0.1667, 0.063], ["Si", 0.1667, 0.5, 0.1009], ["Si", 0.3333, 0.8333, 0.1009], ["Si", 0.1667, 1.0, 0.1009], ["Si", 0.3333, 0.3333, 0.1009], ["Si", 0.5, 0.6667, 0.1009], ["Si", 0.5, 0.1667, 0.1009], ["Si", 0.6667, 0.5, 0.1009], ["Si", 0.8333, 0.8333, 0.1009], ["Si", 0.6667, 1.0, 0.1009], ["Si", 0.8333, 0.3333, 0.1009], ["Si", 0.0, 0.6667, 0.1009], ["Si", 0.0, 0.1667, 0.1009], ["C", 0.1667, 0.6667, 0.1136], ["C", 0.3333, 0.0, 0.1136], ["C", 0.1667, 0.1667, 0.1136], ["C", 0.3333, 0.5, 0.1136], ["C", 0.5, 0.8333, 0.1136], ["C", 0.5, 0.3333, 0.1136], ["C", 0.6667, 0.6667, 0.1136], ["C", 0.8333, 0.0, 0.1136], ["C", 0.6667, 0.1667, 0.1136], ["C", 0.8333, 0.5, 0.1136], ["C", 0.0, 0.8333, 0.1136], ["C", 0.0, 0.3333, 0.1136], ["Si", 0.1667, 0.6667, 0.1514], ["Si", 0.3333, 0.0, 0.1514], ["Si", 0.1667, 0.1667, 0.1514], ["Si", 0.3333, 0.5, 0.1514], ["Si", 0.5, 0.8333, 0.1514], ["Si", 0.5, 0.3333, 0.1514], ["Si", 0.6667, 0.6667, 0.1514], ["Si", 0.8333, 0.0, 0.1514], ["Si", 0.6667, 0.1667, 0.1514], ["Si", 0.8333, 0.5, 0.1514], ["Si", 0.0, 0.8333, 0.1514], ["Si", 0.0, 0.3333, 0.1514], ["C", 1.0, 0.5, 0.1639], ["C", 0.1667, 0.8333, 0.1639], ["C", 0.0, 0.0, 0.1639], ["C", 0.1667, 0.3333, 0.1639], ["C", 0.3333, 0.6667, 0.1639], ["C", 0.3333, 0.1667, 0.1639], ["C", 0.5, 0.5, 0.1639], ["C", 0.6667, 0.8333, 0.1639], ["C", 0.5, 1.0, 0.1639], ["C", 0.6667, 0.3333, 0.1639], ["C", 0.8333, 0.6667, 0.1639], ["C", 0.8333, 0.1667, 0.1639], ["Si", 1.0, 0.5, 0.2019], ["Si", 0.1667, 0.8333, 0.2019], ["Si", 0.0, 0.0, 0.2019], ["Si", 0.1667, 0.3333, 0.2019], ["Si", 0.3333, 0.6667, 0.2019], ["Si", 0.3333, 0.1667, 0.2019], ["Si", 0.5, 0.5, 0.2019], ["Si", 0.6667, 0.8333, 0.2019], ["Si", 0.5, 1.0, 0.2019], ["Si", 0.6667, 0.3333, 0.2019], ["Si", 0.8333, 0.6667, 0.2019], ["Si", 0.8333, 0.1667, 0.2019], ["C", 0.1667, 0.6667, 0.2145], ["C", 0.3333, 0.0, 0.2145], ["C", 0.1667, 0.1667, 0.2145], ["C", 0.3333, 0.5, 0.2145], ["C", 0.5, 0.8333, 0.2145], ["C", 0.5, 0.3333, 0.2145], ["C", 0.6667, 0.6667, 0.2145], ["C", 0.8333, 0.0, 0.2145], ["C", 0.6667, 0.1667, 0.2145], ["C", 0.8333, 0.5, 0.2145], ["C", 0.0, 0.8333, 0.2145], ["C", 0.0, 0.3333, 0.2145], ["H", 0.1667, 0.6667, 0.236], ["H", 0.3333, 0.0, 0.236], ["H", 0.1667, 0.1667, 0.236], ["H", 0.3333, 0.5, 0.236], ["H", 0.5, 0.8333, 0.236], ["H", 0.5, 0.3333, 0.236], ["H", 0.6667, 0.6667, 0.236], ["H", 0.8333, 0.0, 0.236], ["H", 0.6667, 0.1667, 0.236], ["H", 0.8333, 0.5, 0.236], ["H", 0.0, 0.8333, 0.236], ["H", 0.0, 0.3333, 0.236], ["O", 0.9886, 0.2005, 0.6513], ["Si", 0.5642, 0.9288, 0.6725], ["Si", 0.677, 0.1839, 0.9549], ["Si", 0.1871, 0.1912, 0.9496], ["Ba", 0.3404, 0.8907, 0.618], ["Ba", 0.8592, 0.9905, 0.8414], ["O", 0.6751, 0.8426, 0.9667], ["Ba", 0.8983, 0.6748, 0.7743], ["O", 0.4137, 0.8619, 0.9237], ["O", 0.7614, 0.3563, 0.7778], ["O", 0.0439, 0.6631, 0.8509], ["Ba", 0.5854, 0.2769, 0.6642], ["Si", 0.1398, 0.317, 0.8268], ["O", 0.7106, 0.2051, 0.9237], ["O", 0.9651, 0.6746, 0.9231], ["O", 0.8543, 0.2367, 0.5796], ["O", 0.0982, 0.8491, 0.8112], ["O", 0.4038, 0.7424, 0.8714], ["O", 0.4216, 0.1881, 0.6254], ["O", 0.0343, 0.034, 0.9678], ["Ba", 0.6183, 0.0395, 0.7869], ["O", 0.4913, 0.5134, 0.9675], ["O", 0.5125, 0.2274, 0.8053], ["O", 0.3311, 0.4738, 0.6271], ["O", 0.7253, 0.0876, 0.6716], ["O", 0.1496, 0.5598, 0.621], ["O", 0.3538, 0.1935, 0.581], ["O", 0.627, 0.5338, 0.9227], ["O", 0.0051, 0.2485, 0.8051], ["O", 0.636, 0.3107, 0.5809], ["Ba", 0.761, 0.0403, 0.6108], ["O", 0.9619, 0.2792, 0.6992], ["O", 0.7778, 0.9114, 0.7919], ["Ba", 0.1899, 0.8112, 0.8942], ["O", 0.8524, 0.6708, 0.9687], ["O", 0.8237, 0.6561, 0.5837], ["Ba", 0.9046, 0.4101, 0.8263], ["O", 0.4469, 0.9847, 0.6736], ["O", 0.6681, 0.8128, 0.8857], ["O", 0.3384, 0.6722, 0.9664], ["O", 0.5341, 0.0407, 0.9672], ["O", 0.1375, 0.8057, 0.9664], ["O", 0.0136, 0.0634, 0.7558], ["Ba", 0.1928, 0.5099, 0.6689], ["Si", 0.2165, 0.6901, 0.7567], ["Si", 0.4776, 0.4941, 0.9354], ["O", 0.9909, 0.5201, 0.9668], ["O", 0.1878, 0.6015, 0.9213], ["Si", 0.2504, 0.514, 0.604], ["O", 0.1734, 0.8089, 0.746], ["O", 0.5201, 0.0024, 0.5827], ["O", 0.8276, 0.6839, 0.8281], ["O", 0.0956, 0.1269, 0.9218], ["O", 0.578, 0.4622, 0.7729], ["O", 0.2348, 0.594, 0.7326], ["Ba", 0.5124, 0.6632, 0.743], ["O", 0.5499, 0.84, 0.6457], ["O", 0.8618, 0.3649, 0.6574], ["Ba", 0.76, 0.5702, 0.8826], ["O", 0.0601, 0.2647, 0.8565], ["Si", 0.4994, 0.6804, 0.8851], ["Ba", 0.8354, 0.8585, 0.9315], ["O", 0.3429, 0.6525, 0.5834], ["Ba", 0.2241, 0.0843, 0.7855], ["Ba", 0.1665, 0.1672, 0.6187], ["Si", 0.5933, 0.3189, 0.7757], ["Ba", 0.5092, 0.5031, 0.8229], ["Ba", 0.5821, 0.0203, 0.888], ["O", 0.9908, 0.0203, 0.584], ["O", 0.6659, 0.1396, 0.8352], ["Ba", 0.2839, 0.7402, 0.8241], ["O", 0.4801, 0.5327, 0.8727], ["O", 0.7913, 0.8092, 0.7437], ["Ba", 0.0096, 0.3434, 0.9245], ["O", 0.6733, 0.3233, 0.9682], ["O", 0.6296, 0.4287, 0.6239], ["Si", 0.9973, 0.7772, 0.8378], ["O", 0.4086, 0.0795, 0.8537], ["O", 0.3315, 0.3424, 0.9287], ["O", 0.4983, 0.1885, 0.7546], ["O", 0.6283, 0.3585, 0.8504], ["Si", 0.5088, 0.3138, 0.6004], ["O", 0.5663, 0.848, 0.7001], ["Si", 0.9889, 0.6643, 0.9542], ["Ba", 0.8889, 0.4838, 0.6063], ["Si", 0.8874, 0.2397, 0.6697], ["Ba", 0.4148, 0.9709, 0.7247], ["Si", 0.8416, 0.9575, 0.7619], ["O", 0.6628, 0.826, 0.5816], ["Ba", 0.2706, 0.2263, 0.8787], ["O", 0.2367, 0.4916, 0.8233], ["O", 0.4988, 0.4607, 0.5828], ["O", 0.1576, 0.8202, 0.5833], ["Si", 0.5491, 0.1987, 0.8374], ["O", 0.8214, 0.1823, 0.9679], ["O", 0.3857, 0.7882, 0.7697], ["Ba", 0.9971, 0.3285, 0.754], ["O", 0.7635, 0.0413, 0.7473], ["O", 0.1701, 0.3708, 0.5832], ["O", 0.4487, 0.6314, 0.9206], ["O", 0.0969, 0.5861, 0.7788], ["Ba", 0.6259, 0.6598, 0.6185], ["O", 0.1585, 0.3133, 0.9669], ["O", 0.0183, 0.8935, 0.8612], ["Ba", 0.8759, 0.9918, 0.7038], ["O", 0.3115, 0.1707, 0.9663], ["O", 0.2518, 0.2545, 0.8237], ["Si", 0.3447, 0.7004, 0.9343]]}, "structure_after_r2scan": {"lattice_angstrom": [[9.228, 5.328, 0.0], [-9.228, 5.328, 0.0], [0.0, 0.0, 49.886]], "sites_fractional": [["Si", 0.0011, 0.4997, 0.5409], ["Si", 0.1615, 0.8329, 0.5512], ["Si", 0.9944, 0.0013, 0.5517], ["Si", 0.1685, 0.338, 0.5495], ["Si", 0.3383, 0.6643, 0.5498], ["Si", 0.3343, 0.1673, 0.5486], ["Si", 0.5013, 0.4912, 0.55], ["Si", 0.6648, 0.8309, 0.5497], ["Si", 0.502, 0.9985, 0.5505], ["Si", 0.6578, 0.3229, 0.5481], ["Si", 0.8316, 0.6694, 0.5518], ["Si", 0.834, 0.1771, 0.5491], ["C", 0.1697, 0.6675, 0.5375], ["C", 0.3319, 0.9978, 0.5378], ["C", 0.1649, 0.168, 0.5381], ["C", 0.3366, 0.4988, 0.5372], ["C", 0.498, 0.8308, 0.5369], ["C", 0.4992, 0.3307, 0.535], ["C", 0.6648, 0.6628, 0.5373], ["C", 0.8309, 0.0036, 0.5376], ["C", 0.6647, 0.1643, 0.5357], ["C", 0.8308, 0.4975, 0.5381], ["C", 0.997, 0.8345, 0.5378], ["C", 0.0043, 0.3349, 0.5351], ["Si", 0.1684, 0.6678, 0.4984], ["Si", 0.3329, 0.9997, 0.4997], ["Si", 0.1661, 0.1667, 0.4996], ["Si", 0.3349, 0.4999, 0.4991], ["Si", 0.4997, 0.8327, 0.4993], ["Si", 0.4996, 0.3326, 0.4982], ["Si", 0.6664, 0.6662, 0.4995], ["Si", 0.8324, 0.0003, 0.4997], ["Si", 0.6653, 0.165, 0.4986], ["Si", 0.832, 0.4997, 0.4985], ["Si", 0.9991, 0.8344, 0.4999], ["Si", 0.0009, 0.3325, 0.4975], ["C", 0.1667, 0.5, 0.4864], ["C", 0.3333, 0.8333, 0.4864], ["C", 0.1667, 1.0, 0.4864], ["C", 0.3333, 0.3333, 0.4864], ["C", 0.5, 0.6667, 0.4864], ["C", 0.5, 0.1667, 0.4864], ["C", 0.6667, 0.5, 0.4864], ["C", 0.8333, 0.8333, 0.4864], ["C", 0.6667, 1.0, 0.4864], ["C", 0.8333, 0.3333, 0.4864], ["C", 0.0, 0.6667, 0.4864], ["C", 0.0, 0.1667, 0.4864], ["Si", 0.1667, 0.5, 0.4484], ["Si", 0.3333, 0.8333, 0.4484], ["Si", 0.1667, 1.0, 0.4484], ["Si", 0.3333, 0.3333, 0.4484], ["Si", 0.5, 0.6667, 0.4484], ["Si", 0.5, 0.1667, 0.4484], ["Si", 0.6667, 0.5, 0.4484], ["Si", 0.8333, 0.8333, 0.4484], ["Si", 0.6667, 1.0, 0.4484], ["Si", 0.8333, 0.3333, 0.4484], ["Si", 0.0, 0.6667, 0.4484], ["Si", 0.0, 0.1667, 0.4484], ["C", 0.1667, 0.6667, 0.4358], ["C", 0.3333, 0.0, 0.4358], ["C", 0.1667, 0.1667, 0.4358], ["C", 0.3333, 0.5, 0.4358], ["C", 0.5, 0.8333, 0.4358], ["C", 0.5, 0.3333, 0.4358], ["C", 0.6667, 0.6667, 0.4358], ["C", 0.8333, 0.0, 0.4358], ["C", 0.6667, 0.1667, 0.4358], ["C", 0.8333, 0.5, 0.4358], ["C", 0.0, 0.8333, 0.4358], ["C", 0.0, 0.3333, 0.4358], ["Si", 0.1667, 0.6667, 0.3979], ["Si", 0.3333, 0.0, 0.3979], ["Si", 0.1667, 0.1667, 0.3979], ["Si", 0.3333, 0.5, 0.3979], ["Si", 0.5, 0.8333, 0.3979], ["Si", 0.5, 0.3333, 0.3979], ["Si", 0.6667, 0.6667, 0.3979], ["Si", 0.8333, 0.0, 0.3979], ["Si", 0.6667, 0.1667, 0.3979], ["Si", 0.8333, 0.5, 0.3979], ["Si", 0.0, 0.8333, 0.3979], ["Si", 0.0, 0.3333, 0.3979], ["C", 1.0, 0.5, 0.3854], ["C", 0.1667, 0.8333, 0.3854], ["C", 0.0, 0.0, 0.3854], ["C", 0.1667, 0.3333, 0.3854], ["C", 0.3333, 0.6667, 0.3854], ["C", 0.3333, 0.1667, 0.3854], ["C", 0.5, 0.5, 0.3854], ["C", 0.6667, 0.8333, 0.3854], ["C", 0.5, 1.0, 0.3854], ["C", 0.6667, 0.3333, 0.3854], ["C", 0.8333, 0.6667, 0.3854], ["C", 0.8333, 0.1667, 0.3854], ["Si", 1.0, 0.5, 0.3474], ["Si", 0.1667, 0.8333, 0.3474], ["Si", 0.0, 0.0, 0.3474], ["Si", 0.1667, 0.3333, 0.3474], ["Si", 0.3333, 0.6667, 0.3474], ["Si", 0.3333, 0.1667, 0.3474], ["Si", 0.5, 0.5, 0.3474], ["Si", 0.6667, 0.8333, 0.3474], ["Si", 0.5, 1.0, 0.3474], ["Si", 0.6667, 0.3333, 0.3474], ["Si", 0.8333, 0.6667, 0.3474], ["Si", 0.8333, 0.1667, 0.3474], ["C", 0.1667, 0.6667, 0.3348], ["C", 0.3333, 0.0, 0.3348], ["C", 0.1667, 0.1667, 0.3348], ["C", 0.3333, 0.5, 0.3348], ["C", 0.5, 0.8333, 0.3348], ["C", 0.5, 0.3333, 0.3348], ["C", 0.6667, 0.6667, 0.3348], ["C", 0.8333, 0.0, 0.3348], ["C", 0.6667, 0.1667, 0.3348], ["C", 0.8333, 0.5, 0.3348], ["C", 0.0, 0.8333, 0.3348], ["C", 0.0, 0.3333, 0.3348], ["H", 0.1667, 0.6667, 0.3134], ["H", 0.3333, 0.0, 0.3134], ["H", 0.1667, 0.1667, 0.3134], ["H", 0.3333, 0.5, 0.3134], ["H", 0.5, 0.8333, 0.3134], ["H", 0.5, 0.3333, 0.3134], ["H", 0.6667, 0.6667, 0.3134], ["H", 0.8333, 0.0, 0.3134], ["H", 0.6667, 0.1667, 0.3134], ["H", 0.8333, 0.5, 0.3134], ["H", 0.0, 0.8333, 0.3134], ["H", 0.0, 0.3333, 0.3134], ["Si", 0.999, 0.5018, 0.0006], ["Si", 0.1637, 0.8311, 0.9995], ["Si", 0.0053, 0.0061, 0.0003], ["Si", 0.1666, 0.3312, 0.0004], ["Si", 0.3352, 0.6685, 0.9991], ["Si", 0.3305, 0.1666, 0.9996], ["Si", 0.4996, 0.5028, 0.0003], ["Si", 0.6692, 0.836, 0.9981], ["Si", 0.5044, 0.0047, 0.9995], ["Si", 0.6669, 0.3341, 0.0011], ["Si", 0.8337, 0.6682, 0.0015], ["Si", 0.8322, 0.1678, 0.0009], ["C", 0.1679, 0.6672, 0.0123], ["C", 0.3329, 0.9994, 0.0108], ["C", 0.1691, 0.1693, 0.0139], ["C", 0.332, 0.501, 0.0122], ["C", 0.501, 0.8355, 0.0114], ["C", 0.499, 0.3339, 0.0118], ["C", 0.667, 0.6682, 0.0124], ["C", 0.8355, 0.0026, 0.0121], ["C", 0.6672, 0.1683, 0.014], ["C", 0.833, 0.5006, 0.0133], ["C", 0.001, 0.8363, 0.0128], ["C", 0.0009, 0.3354, 0.0118], ["Si", 0.1671, 0.6668, 0.0503], ["Si", 0.333, 0.9995, 0.0498], ["Si", 0.1672, 0.1672, 0.0509], ["Si", 0.3328, 0.5001, 0.0503], ["Si", 0.5003, 0.8338, 0.0498], ["Si", 0.4995, 0.3333, 0.0502], ["Si", 0.6667, 0.6672, 0.0503], ["Si", 0.8335, 0.0002, 0.0501], ["Si", 0.6666, 0.1665, 0.051], ["Si", 0.8331, 0.4998, 0.0508], ["Si", 0.0003, 0.8342, 0.0505], ["Si", 0.0003, 0.3338, 0.0503], ["C", 0.1667, 0.5, 0.063], ["C", 0.3333, 0.8333, 0.063], ["C", 0.1667, 1.0, 0.063], ["C", 0.3333, 0.3333, 0.063], ["C", 0.5, 0.6667, 0.063], ["C", 0.5, 0.1667, 0.063], ["C", 0.6667, 0.5, 0.063], ["C", 0.8333, 0.8333, 0.063], ["C", 0.6667, 1.0, 0.063], ["C", 0.8333, 0.3333, 0.063], ["C", 0.0, 0.6667, 0.063], ["C", 0.0, 0.1667, 0.063], ["Si", 0.1667, 0.5, 0.1009], ["Si", 0.3333, 0.8333, 0.1009], ["Si", 0.1667, 1.0, 0.1009], ["Si", 0.3333, 0.3333, 0.1009], ["Si", 0.5, 0.6667, 0.1009], ["Si", 0.5, 0.1667, 0.1009], ["Si", 0.6667, 0.5, 0.1009], ["Si", 0.8333, 0.8333, 0.1009], ["Si", 0.6667, 1.0, 0.1009], ["Si", 0.8333, 0.3333, 0.1009], ["Si", 0.0, 0.6667, 0.1009], ["Si", 0.0, 0.1667, 0.1009], ["C", 0.1667, 0.6667, 0.1136], ["C", 0.3333, 0.0, 0.1136], ["C", 0.1667, 0.1667, 0.1136], ["C", 0.3333, 0.5, 0.1136], ["C", 0.5, 0.8333, 0.1136], ["C", 0.5, 0.3333, 0.1136], ["C", 0.6667, 0.6667, 0.1136], ["C", 0.8333, 0.0, 0.1136], ["C", 0.6667, 0.1667, 0.1136], ["C", 0.8333, 0.5, 0.1136], ["C", 0.0, 0.8333, 0.1136], ["C", 0.0, 0.3333, 0.1136], ["Si", 0.1667, 0.6667, 0.1514], ["Si", 0.3333, 0.0, 0.1514], ["Si", 0.1667, 0.1667, 0.1514], ["Si", 0.3333, 0.5, 0.1514], ["Si", 0.5, 0.8333, 0.1514], ["Si", 0.5, 0.3333, 0.1514], ["Si", 0.6667, 0.6667, 0.1514], ["Si", 0.8333, 0.0, 0.1514], ["Si", 0.6667, 0.1667, 0.1514], ["Si", 0.8333, 0.5, 0.1514], ["Si", 0.0, 0.8333, 0.1514], ["Si", 0.0, 0.3333, 0.1514], ["C", 1.0, 0.5, 0.1639], ["C", 0.1667, 0.8333, 0.1639], ["C", 0.0, 0.0, 0.1639], ["C", 0.1667, 0.3333, 0.1639], ["C", 0.3333, 0.6667, 0.1639], ["C", 0.3333, 0.1667, 0.1639], ["C", 0.5, 0.5, 0.1639], ["C", 0.6667, 0.8333, 0.1639], ["C", 0.5, 1.0, 0.1639], ["C", 0.6667, 0.3333, 0.1639], ["C", 0.8333, 0.6667, 0.1639], ["C", 0.8333, 0.1667, 0.1639], ["Si", 1.0, 0.5, 0.2019], ["Si", 0.1667, 0.8333, 0.2019], ["Si", 0.0, 0.0, 0.2019], ["Si", 0.1667, 0.3333, 0.2019], ["Si", 0.3333, 0.6667, 0.2019], ["Si", 0.3333, 0.1667, 0.2019], ["Si", 0.5, 0.5, 0.2019], ["Si", 0.6667, 0.8333, 0.2019], ["Si", 0.5, 1.0, 0.2019], ["Si", 0.6667, 0.3333, 0.2019], ["Si", 0.8333, 0.6667, 0.2019], ["Si", 0.8333, 0.1667, 0.2019], ["C", 0.1667, 0.6667, 0.2145], ["C", 0.3333, 0.0, 0.2145], ["C", 0.1667, 0.1667, 0.2145], ["C", 0.3333, 0.5, 0.2145], ["C", 0.5, 0.8333, 0.2145], ["C", 0.5, 0.3333, 0.2145], ["C", 0.6667, 0.6667, 0.2145], ["C", 0.8333, 0.0, 0.2145], ["C", 0.6667, 0.1667, 0.2145], ["C", 0.8333, 0.5, 0.2145], ["C", 0.0, 0.8333, 0.2145], ["C", 0.0, 0.3333, 0.2145], ["H", 0.1667, 0.6667, 0.236], ["H", 0.3333, 0.0, 0.236], ["H", 0.1667, 0.1667, 0.236], ["H", 0.3333, 0.5, 0.236], ["H", 0.5, 0.8333, 0.236], ["H", 0.5, 0.3333, 0.236], ["H", 0.6667, 0.6667, 0.236], ["H", 0.8333, 0.0, 0.236], ["H", 0.6667, 0.1667, 0.236], ["H", 0.8333, 0.5, 0.236], ["H", 0.0, 0.8333, 0.236], ["H", 0.0, 0.3333, 0.236], ["O", 0.9667, 0.1482, 0.6532], ["Si", 0.5411, 0.9063, 0.6712], ["Si", 0.6739, 0.1816, 0.955], ["Si", 0.1824, 0.1809, 0.9509], ["Ba", 0.3346, 0.882, 0.6166], ["Ba", 0.8549, 0.9559, 0.8419], ["O", 0.6773, 0.8388, 0.9664], ["Ba", 0.8838, 0.6205, 0.7716], ["O", 0.4049, 0.8472, 0.923], ["O", 0.7335, 0.2899, 0.7767], ["O", 0.0322, 0.606, 0.8502], ["Ba", 0.5869, 0.256, 0.6629], ["Si", 0.1426, 0.2784, 0.8277], ["O", 0.7065, 0.203, 0.9236], ["O", 0.9684, 0.6669, 0.9232], ["O", 0.853, 0.2316, 0.5798], ["O", 0.0737, 0.7937, 0.8107], ["O", 0.4017, 0.7133, 0.8712], ["O", 0.4224, 0.1809, 0.6251], ["O", 0.0326, 0.0294, 0.9679], ["Ba", 0.5857, 0.9779, 0.787], ["O", 0.4923, 0.5109, 0.9681], ["O", 0.4975, 0.1803, 0.8075], ["O", 0.3214, 0.4634, 0.6271], ["O", 0.7012, 0.0657, 0.671], ["O", 0.1416, 0.5507, 0.6206], ["O", 0.3528, 0.1896, 0.581], ["O", 0.6302, 0.5288, 0.9239], ["O", 0.0183, 0.194, 0.8044], ["O", 0.6347, 0.3075, 0.5808], ["Ba", 0.7558, 0.0338, 0.6105], ["O", 0.9348, 0.2213, 0.7017], ["O", 0.7401, 0.8417, 0.7932], ["Ba", 0.1856, 0.7852, 0.8913], ["O", 0.8534, 0.6666, 0.9686], ["O", 0.8216, 0.6541, 0.5837], ["Ba", 0.8886, 0.3568, 0.8248], ["O", 0.4228, 0.9607, 0.6735], ["O", 0.6688, 0.797, 0.8856], ["O", 0.3349, 0.6643, 0.9662], ["O", 0.5315, 0.0372, 0.9669], ["O", 0.1371, 0.8021, 0.9665], ["O", 0.9828, 0.9789, 0.7586], ["Ba", 0.1726, 0.485, 0.6676], ["Si", 0.1883, 0.618, 0.7573], ["Si", 0.4797, 0.4884, 0.9364], ["O", 0.9918, 0.5159, 0.967], ["O", 0.1874, 0.5836, 0.9204], ["Si", 0.2444, 0.5072, 0.6037], ["O", 0.1347, 0.7183, 0.7418], ["O", 0.5188, 0.9998, 0.5825], ["O", 0.8083, 0.5915, 0.8244], ["O", 0.0978, 0.1215, 0.9221], ["O", 0.5521, 0.4004, 0.773], ["O", 0.2135, 0.5115, 0.7367], ["Ba", 0.476, 0.5827, 0.7506], ["O", 0.532, 0.8248, 0.6438], ["O", 0.8737, 0.3419, 0.6592], ["Ba", 0.757, 0.5206, 0.886], ["O", 0.05, 0.2418, 0.856], ["Si", 0.5027, 0.6601, 0.8855], ["Ba", 0.8353, 0.8451, 0.9316], ["O", 0.3387, 0.6471, 0.5834], ["Ba", 0.1991, 0.0433, 0.79], ["Ba", 0.1633, 0.1581, 0.6175], ["Si", 0.5671, 0.2572, 0.7766], ["Ba", 0.5158, 0.4571, 0.8249], ["Ba", 0.5853, 0.9988, 0.89], ["O", 0.9875, 0.014, 0.5838], ["O", 0.652, 0.0896, 0.8349], ["Ba", 0.2723, 0.6897, 0.825], ["O", 0.4873, 0.5118, 0.874], ["O", 0.7477, 0.7421, 0.7439], ["Ba", 0.0063, 0.3303, 0.9266], ["O", 0.6705, 0.3208, 0.9682], ["O", 0.6276, 0.4224, 0.6242], ["Si", 0.9699, 0.7054, 0.8361], ["O", 0.391, 0.0187, 0.8542], ["O", 0.3342, 0.3372, 0.9297], ["O", 0.4602, 0.1218, 0.7574], ["O", 0.6061, 0.2972, 0.8546], ["Si", 0.5072, 0.3084, 0.6002], ["O", 0.5415, 0.82, 0.6981], ["Si", 0.9906, 0.6599, 0.9546], ["Ba", 0.8834, 0.479, 0.6052], ["Si", 0.8749, 0.201, 0.6712], ["Ba", 0.3767, 0.9107, 0.7246], ["Si", 0.8091, 0.8881, 0.7632], ["O", 0.659, 0.8217, 0.5816], ["Ba", 0.2845, 0.2213, 0.8825], ["O", 0.248, 0.4491, 0.8208], ["O", 0.4956, 0.4559, 0.5828], ["O", 0.1516, 0.8141, 0.5829], ["Si", 0.5317, 0.1439, 0.839], ["O", 0.8185, 0.18, 0.9678], ["O", 0.3536, 0.7306, 0.7702], ["Ba", 0.9741, 0.2635, 0.7545], ["O", 0.7451, 0.9873, 0.7496], ["O", 0.1665, 0.3651, 0.5829], ["O", 0.451, 0.6224, 0.9208], ["O", 0.0694, 0.5226, 0.7803], ["Ba", 0.6188, 0.6526, 0.6177], ["O", 0.1571, 0.3072, 0.9672], ["O", 0.9653, 0.8084, 0.8597], ["Ba", 0.8237, 0.9322, 0.7037], ["O", 0.3096, 0.1633, 0.9668], ["O", 0.2503, 0.2101, 0.8297], ["Si", 0.341, 0.6869, 0.9341]]}, "definitions": "The barrier for holes is the channel's valence edge less the insulator's, and that for electrons is the insulator's conduction edge less the channel's. By our own rule, the glass's valence edge passes over one filled level for every 20 anions, which in oxides usually puts it 0.2 to 0.7 eV under the highest, and with nitrogen can put it further. Its conduction edge passes over up to as many empty levels that are spread over fewer than ten atoms.", "run_times": ["r²SCAN and HSE06 on the channel's crystal (8 atoms): 8 s on 16 vCPUs (Intel Xeon).", "melt, quench and vibrations of the glass with PET-MAD, 6 runs (101 atoms): 2,441 to 2,555 s each on 4 vCPUs (AMD EPYC).", "r²SCAN relaxation of the glass in the DFT code, 6 runs (101 atoms): 226 to 687 s each on 16 vCPUs (AMD EPYC, Intel Xeon).", "levels of the glass in the DFT code, once with HSE06 and twice with dielectric-dependent PBE0, 6 runs (101 atoms): 217 to 261 s each on 16 vCPUs (AMD EPYC).", "melt and quench of the insulator on the channel with PET-MAD, 10 runs (276 atoms): 920 to 2,690 s each on 16 vCPUs (AMD EPYC, Intel Xeon).", "r²SCAN relaxation of the stack in the DFT code, 10 runs (372 atoms): 213 to 1,163 s each on 16 vCPUs (AMD EPYC, Intel Xeon)."]}